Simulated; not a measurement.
{"formula": "Ca2AgGa12", "space_group": "P4/nbm", "property": "plasma frequency and Fermi velocity", "method": {"name": "r²SCAN", "program": "The DFT code and BoltzTraP2 26.3.1", "known_error": "In our tests on 28 metals, its plasma frequencies missed the measured ones by 13% in the median and were mostly too high, most of all in the magnets Fe and FeSn, at 1.7 and 2.6 times the measured."}, "notes": ["BoltzTraP2 interpolated the bands from 1632 irreducible k-points. The sums over the Fermi surface are at 300 K, without spin–orbit coupling. The plasma frequency is Drude's, unscreened. All electrons are taken to have one mean free path λ, which isn't calculated. Correlations that make electrons heavier are left out."], "caution": "The crystal's structure or ground state is in some doubt; see the notes after the results.", "structure": {"origin_choice": 2, "cell": {"a": 6.137, "c": 15.697}, "sites": [["Ca", "4h", 0.75, 0.25, 0.2511], ["Ag", "2c", 0.75, 0.25, 0], ["Ga", "4g", 0.25, 0.25, 0.1823], ["Ga", "4g", 0.25, 0.25, 0.3384], ["Ga", "8m", -0.0001, 0.0001, 0.0926], ["Ga", "8m", 0.0308, 0.9692, 0.4236]], "relaxed_in": "r²SCAN", "starting_structure": "a calculated one from the Alexandria database"}, "values": {"plasma_frequency_eV": 4.68, "rms_fermi_velocity_1e5_m_per_s": 8.67, "resistivity_times_mean_free_path_1e-16_ohm_m2": 21.2, "lowest_plasma_frequency_eV": 2.25, "highest_plasma_frequency_eV": 5.51, "resistivity_times_mean_free_path_along_best_axis_1e-16_ohm_m2": 15.5, "resistivity_times_mean_free_path_along_worst_axis_1e-16_ohm_m2": 78.1}, "ground_state": {"method": "r²SCAN", "program": "dft", "energy_above_hull_meV_per_atom": 22, "magnetic_order": "none"}, "notes_on_the_results": {"notes": ["The plasma frequency is 5.51 eV in the ab plane and 2.25 along c, with a root mean square of 4.68. On their own k-mesh, these sums have 0.22 states per eV and atom at the Fermi level.", "The resistivity times λ is 15.5 × 10⁻¹⁶ Ω m² in the ab plane and 78.1 along c, with a harmonic mean of 21.2.", "The remaining notes are on the crystal's structure and ground state.", "The crystal's relaxation moved far from the starting structure."]}, "run_times": {"this_property": ["r²SCAN single point with band energies, 12 runs (30 atoms, 100 k-points): from 30 s (bands at 24 k-points) to 4.0 min (bands at 320 k-points) on 16 vCPUs, summing to 29 min.", "BoltzTraP2, band interpolation and Boltzmann transport, 6 runs (30 atoms, 12 bands): from 7 s (24 irreducible k-points) to 28 s (1,632 irreducible k-points) on 4 vCPUs (Intel Xeon), summing to 75 s.", "Together these used 7.8 vCPU-hours."]}}